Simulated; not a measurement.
{"formula": "InSbSe", "space_group": "Pm", "property": "point defect", "of": {"defect": "interstitial H"}, "method": {"name": "HSE06 supercell at one k-point, with the atoms held where r²SCAN+rVV10 left them after a search in PBEsol, and corrected for its size", "program": "VASP 6.6.1, with our DFT code for the band gap and the permittivities, and pydefect 0.10.1 for the correction", "known_error": "Hydrogen's levels were 0.09 eV from measured ones on average in eight semiconductors."}, "notes": ["Charges from +1 to −1 were calculated, in a supercell of 48 atoms whose images lie 11.8 Å apart. There, at one mean-value k-point, away from Γ, VASP relaxed 16 defect structures with PBEsol, and then, with r²SCAN+rVV10, the best at each charge that the defect held. A relaxation stops, often at its first step in the second functional, once it is predicted to gain under 4 meV more in the first or 8 meV in the second, and that gain is counted. One that runs out of steps may have up to 50 meV left. The size correction (after Kumagai and Oba) uses a static permittivity of 8.3 to 11.6 by axis.", "Only its likeliest places were calculated, so a lower one may have been missed. Only the nearest neighbours are listed, so longer bonds may be left out.", "The remaining notes are on the crystal's structure and ground state.", "Without spin–orbit coupling, a narrow gap in r²SCAN+rVV10 of a compound of Sb, Te, Hg or Tl can be too wide as well as too narrow."], "structure": {"cell": {"a": 6.799, "b": 4.072, "c": 7.56, "beta": 106.9}, "sites": [["In", "1a", 0, 0, 0], ["In", "1b", 0.4662, 0.5, 0.0224], ["Sb", "1a", 0.2002, 0, 0.3854], ["Sb", "1b", 0.4986, 0.5, 0.401], ["Se", "1a", 0.5966, 0, 0.864], ["Se", "1b", 0.0806, 0.5, 0.8069]], "relaxed_in": "r²SCAN+rVV10", "starting_structure": "a calculated one from the Alexandria database"}, "values": {"host_band_gap_eV": 1.36, "stable_charges": [1, -1], "transition_levels": [{"charges": "+1/-1", "above_valence_band_eV": 0.9, "below_conduction_band_eV": 0.46}]}, "ground_state": {"method": "r²SCAN+rVV10", "program": "our DFT code", "energy_above_hull_meV_per_atom": 29, "magnetic_order": "none"}, "notes_on_the_results": {"notes": ["VASP then ran HSE06 on three of the defect's structures and on the perfect cell, with the atoms held. Those are the states that were stable in r²SCAN or might become so, and the hybrid hasn't tested any other charge. The valence-band top is the perfect cell's highest level, moved by r²SCAN's step from its k-point to the true top, and the gap of 1.4 eV is HSE06's by our DFT code. These values leave out spin–orbit coupling, which narrows the ground state's gap by 0.03 eV.", "As the Fermi level rises through the gap, the defect's charge goes from +1 to −1. (+1/−1) lies 0.90 eV above the valence-band top and 0.46 eV below the conduction-band bottom. It takes more than one electron at once (negative U), and there the charge 0 lies 0.30 eV higher.", "Counting from the valence-band top, the study from r²SCAN+rVV10's energies, in the same gap, has (+1/−1) at 0.74 eV.", "At a charge of +1, it has 1 Sb at 1.72 Å. At a charge of −1, it has 2 In at 1.97 to 2.21 Å."]}, "run_times": {"this_property": ["Our DFT code, r²SCAN single point, 2 runs (6 atoms): 9 s (50 k-points) and 12 s (200 k-points) on 4 vCPUs (AMD EPYC).", "Our DFT code, r²SCAN single point with band energies, 3 runs (6 atoms): from 7 s (96 k-points, bands at 4 k-points) to 22 s (50 k-points, bands at 103 k-points) on 4 vCPUs (AMD EPYC), summing to 37 s.", "Our DFT code, HSE06 single point with band energies (6 atoms, 80 k-points, bands at 5 k-points): 2.5 min on 16 vCPUs (Intel Xeon).", "Our DFT code, r²SCAN DFPT Γ-point phonons, permittivity and Born charges with their ground state (6 atoms, 120 k-points, further k-points of its own for the field's response): 2.1 min on 16 vCPUs (AMD EPYC).", "pydefect, finite-size charge corrections, 18 runs: 2 s each on 4 vCPUs (Intel Xeon), summing to 36 s.", "Its runs, timed or not, include those on the perfect crystal, and the semilocal search for the defect's structures."]}}